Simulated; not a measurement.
{"formula": "Fr2NiO2", "space_group": "I4/mmm", "property": "electric field gradients and quadrupole couplings", "method": {"name": "r²SCAN+U+rVV10 (U = 2.4 eV on Ni)", "program": "our DFT code", "known_error": "In our tests on 74 crystals, none a known magnet or with a U, 83 quadrupole couplings lay typically 10% from the measured ones, but small ones can be far off, and in four salts with nearly degenerate d orbitals Fe's Mössbauer splittings were mostly 1.6 to 3 times too large."}, "notes": ["The gradients are for atoms at rest. Vzz is the tensor's principal value of largest size. A coupling is the size of eQVzz/h, for the isotope's tabulated quadrupole moment Q (Stone, IAEA, INDC(NDS)-0833, 2021).", "The gradient at Ni is less sure than the known error says. In our repeats of gradients over 0.3 × 10²¹ V/m² that passed our other checks, our DFT code's and VASP's sizes differed by over a quarter at 17 of 48 sites of Ni and 12 of 44 of Ir, against 4% of all others.", "We haven't compared a gradient at Fr with measurement, so the known error doesn't cover it.", "The gradients are those of the magnetic state, whose order, uneven filling of the orbitals or slight distortion can give a site a gradient or an asymmetry that the structure's symmetry forbids. Where it makes a site's atoms differ, the largest is given. An NQR line leaves out the hyperfine field of that order, which would split it.", "The values leave out spin–orbit coupling.", "The remaining notes are on the crystal's structure and ground state.", "Nearly all the compounds of Fr from which the hull is built are copies of like elements' compounds, so a missing competing phase is likelier than usual.", "In our tests on oxides, the gap in r²SCAN with a U missed measured ones by 0.5 eV on average, and was about as often too wide as too narrow.", "r²SCAN+U+rVV10 can choose the wrong magnetic order, or give one to a crystal that really has none."], "structure": {"cell": {"a": 4.432, "c": 13.763}, "sites": [["Fr", "4e", 0, 0, 0.3482], ["Ni", "2a", 0, 0, 0], ["O", "4e", 0, 0, 0.123]], "relaxed_in": "r²SCAN+U+rVV10 (U = 2.4 eV on Ni)", "starting_structure": "a guess, made by putting other elements into another crystal's structure, with its cell estimated from like compounds, by learned potentials and a fit to DFT's volumes"}, "values": {"sites": {"Fr": {"Vzz_1e21_V_per_m2": 15.7, "asymmetry": 0.01}, "Ni": {"Vzz_1e21_V_per_m2": 0.28, "asymmetry": 0.01, "isotope": "61Ni", "quadrupole_coupling_size_MHz": 1.09, "highest_NQR_line_MHz": 0.547}, "O": {"Vzz_1e21_V_per_m2": -0.37, "asymmetry": 0.01, "Vzz_axis": "along c (towards a neighbouring Ni)", "isotope": "17O", "quadrupole_coupling_size_MHz": 0.232, "highest_NQR_line_MHz": 0.07}}}, "ground_state": {"method": "r²SCAN+U+rVV10", "program": "our DFT code", "energy_above_hull_meV_per_atom": 0, "magnetic_order": "antiferromagnetic"}, "notes_on_the_results": {"notes": ["By Löwdin's projections, O's p orbital along the axis of Vzz holds 1.72 electrons, and the two across it 1.73 each on average. These counts move charge from anions to cations, so they compare only between sites with like neighbours, and to about 0.03 electron. In our tests an imbalance of under 0.2 electron followed the gradient poorly."]}, "run_times": {"this_property": ["Our DFT code, r²SCAN+U+rVV10 single point with electric field gradients (10 atoms, 144 k-points, spin-polarised): 22 s on 16 vCPUs (AMD EPYC).", "Our DFT code, r²SCAN+U+rVV10 single point (10 atoms, 144 k-points, spin-polarised): 39 s on 16 vCPUs (Intel Xeon).", "Together these used 16 vCPU-minutes."]}}